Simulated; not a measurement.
{"formula": "ScIr", "space_group": "Pm-3m", "property": "Seebeck coefficient against doping and temperature", "of": {"carriers": "holes"}, "method": {"name": "Boltzmann equation at a constant relaxation time, on r²SCAN's bands with spin–orbit coupling", "program": "The DFT code and BoltzTraP2 26.3.1", "known_error": "In our tests on six undoped semimetals at 300 K, it had the wrong sign in four, and missed the measured coefficients by 9 to 177 μV/K. In later tests with the DFT code on ScAs and WSi₂, whose bands overlap by over 1 eV, it had the right signs, and missed their small coefficients by up to 7 μV/K. Our only test on a doped crystal whose bands overlap by over 0.1 eV in r²SCAN was Cu₃SbSe₄, which is really a semiconductor, and there it missed measured coefficients by up to 340 μV/K."}, "notes": ["BoltzTraP2 interpolated the bands from 678 k-points that symmetry leaves distinct, and misses further points near the edges by about 3 meV.", "Each mass is that of one parabolic band with as many holes and the same conductivity or Seebeck coefficient. Those are of the holes alone, and count the undoped crystal's own among them.", "While one sign of carrier conducts, the coefficient depends on how the relaxation time changes with energy, and not on its length. The second set of values has scattering in proportion to the density of states, which in doped crystals missed measurements by more, nearly always falling short, and sometimes had the wrong sign. Among undoped semimetals it had the measured sign in CoSi, NbP, NbAs, TaAs and ScAs, but on r²SCAN's bands not in Fe₂VAl.", "Doping only moves the Fermi level in the static crystal's bands, which is crude at 10²¹ per cm³. Phonon drag and polarons are left out, and whether the crystal can be so doped or so heated isn't calculated."], "caution": "Some of these results are doubtful; see the notes after them.", "values": {"net_doping_per_cm3": [1e+18, 1e+19, 1e+20, 1e+21], "seebeck_coefficient_microvolt_per_K": {"300 K": [10, 10, 10, 10], "600 K": [0, 1, 4, 22], "900 K": [-13, -12, -8, 24]}, "seebeck_coefficient_with_scattering_by_density_of_states_microvolt_per_K": {"300 K": [30, 30, 28, 26], "600 K": [51, 51, 50, 39], "900 K": [58, 58, 57, 46]}, "conductivity_over_relaxation_time_1e18_per_ohm_m_s": {"300 K": [170, 170, 170, 200], "600 K": [180, 180, 180, 210], "900 K": [210, 210, 210, 220]}, "undoped_seebeck_coefficient_microvolt_per_K": {"300 K": 10, "600 K": 0, "900 K": -13}, "undoped_seebeck_coefficient_with_scattering_by_density_of_states_microvolt_per_K": {"300 K": 30, "600 K": 51, "900 K": 58}, "undoped_conductivity_over_relaxation_time_1e18_per_ohm_m_s": {"300 K": 170, "600 K": 180, "900 K": 210}, "undoped_carriers_of_each_sign_per_cm3": {"300 K": 5.8e+20, "600 K": 6.6e+20, "900 K": 8.2e+20}, "fermi_level_below_the_valence_band_top_eV": {"300 K": [0.19, 0.19, 0.2, 0.3], "600 K": [0.2, 0.2, 0.21, 0.31], "900 K": [0.22, 0.22, 0.23, 0.32]}, "conductivity_mass_in_electron_masses": {"300 K": [0.13, 0.13, 0.13, 0.17], "600 K": [0.14, 0.14, 0.14, 0.18], "900 K": [0.16, 0.16, 0.16, 0.19]}, "seebeck_mass_in_electron_masses": {"300 K": [0.74, 0.74, 0.72, 0.68], "600 K": [0.82, 0.82, 0.81, 0.77], "900 K": [0.85, 0.85, 0.85, 0.85]}, "highest_power_factor_over_relaxation_time_1e10_W_per_m_K2_s": {"300 K": 2.1, "600 K": 10, "900 K": 13}, "doping_at_that_power_factor_per_cm3": {"300 K": 1e+21, "600 K": 1e+21, "900 K": 1e+21}, "seebeck_coefficient_at_that_power_factor_microvolt_per_K": {"300 K": 10, "600 K": 22, "900 K": 24}, "overlap_of_these_bands_eV": 0.35}, "structure": {"cell": {"a": 3.212}, "sites": [["Sc", "1a", 0, 0, 0], ["Ir", "1b", 0.5, 0.5, 0.5]], "relaxed_in": "r²SCAN", "starting_structure": "a measured one from the Crystallography Open Database"}, "ground_state": {"method": "r²SCAN", "program": "dft", "energy_above_hull_meV_per_atom": 0, "magnetic_order": "none"}, "notes_on_the_results": {"notes": ["The undoped crystal's own electrons and holes change the coefficient by 10 μV/K or more up to 10²⁰ per cm³ at 300 K, up to 10²¹ at 600 K and up to 10²¹ at 900 K, and the second set's often at heavier doping and lower temperature too. Those values, of which some even have their sign reversed, hang on the overlap, and on giving electrons and holes the same relaxation time. HSE06 gives these bands no gap.", "The bands have an overlap of 0.35 eV, against an overlap of 0.62 eV without spin–orbit coupling. A narrow gap or an overlap can change much with the method, and these results with it.", "Within 0.3 eV of their top, the valence bands have maxima at M (3 valleys). Valleys with a barrier of under 15 meV between them count as one.", "If the real crystal has a gap, even HSE06 may leave it too narrow or closed, since the structure was relaxed without one, which can move the bonds that set it.", "The undoped values hang on the overlap, and the coefficient above all on the assumption that electrons and holes have the same relaxation time. At 900 K the two sets disagree even in its sign, so the bands alone don't settle it.", "The highest power factor is sought among the dopings of 10¹⁷ to 10²¹ per cm³ that give the coefficient the carriers' own sign, and leave the Fermi level within 0.5 eV of the overlap. At 300, 600 and 900 K it is still rising at one of those limits. At 300, 600 and 900 K its coefficient is under 100 μV/K in size, so the carriers' own conduction of heat would leave a poor thermoelectric."]}, "run_times": {"this_property": ["r²SCAN+SOC single point with band energies, 4 runs (2 atoms, 1,458 k-points): from 8 s (bands at 55 k-points) to 11 s (bands at 247 k-points) on 4 vCPUs (AMD EPYC), summing to 38 s.", "BoltzTraP2, band interpolation and Boltzmann transport (2 atoms, 4 bands, 678 irreducible k-points): 61 s on 4 vCPUs (AMD EPYC).", "BoltzTraP2, band interpolation and search for valleys (2 atoms, 4 bands, 678 irreducible k-points): 59 s on 4 vCPUs (AMD EPYC).", "Together these used 11 vCPU-minutes."]}}